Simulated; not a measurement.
{"formula": "TiSi2", "space_group": "Cmcm", "property": "dilute substitutional solute", "of": {"solute": "B", "on_the_site_of": "Si"}, "method": {"name": "r²SCAN supercell, relaxed in a fixed cell and corrected for its strain", "program": "dft", "known_error": "In pure non-magnetic metals, plain r²SCAN missed 22 measured heats of solution by 0.13 eV on average and up to 0.5, 32 changes of volume by 0.6 Å³ and up to 3.8, with transition metals' the worst, and 18 bindings with a vacancy by 0.07 eV and up to 0.2, and all three heats at saturation were 0.3 to 0.7 eV too high; no compound was checked."}, "notes": ["One atom of B took the place of one of Si in a supercell of 54 atoms that repeats every 9.3 Å, and the atoms were relaxed in the fixed cell. Each of two unlike sites was calculated.", "No site between the atoms was calculated, and B usually prefers one in a metal. Each relaxation kept its starting symmetry, so a lower form with less would have been missed. Zero-point motion and the entropy of vibrations are left out.", "An element's sites are numbered in the order in which the structure lists them."], "structure": {"cell": {"a": 3.526, "b": 13.509, "c": 3.567}, "sites": [["Ti", "4c", 0, 0.1032, 0.25], ["Si", "4c", 0, 0.4417, 0.25], ["Si", "4c", 0, 0.7503, 0.25]], "relaxed_in": "r²SCAN", "starting_structure": "a calculated one from the Materials Project"}, "values": {"replaces": "Si", "site": ["Si", "4c", 0, 0.4417, 0.25], "heat_of_solution_from_its_element_eV": 0.28, "chemical_potential_of_the_replaced_atom_for_that_heat_from_its_element_eV": -0.05, "heat_of_solution_at_saturation_eV": 1.18, "change_of_volume_Å3_per_solute_atom": -6.9}, "ground_state": {"method": "r²SCAN", "program": "dft", "energy_above_hull_meV_per_atom": 0, "magnetic_order": "none"}, "notes_on_the_results": {"notes": ["Its heat of solution on Si1 is 0.28 eV, counted from α-rhombohedral B (space group R-3m). That is for the growth of the host that favours the solute most, with a chemical potential, counted from the element at 0 K, of −0.05 eV for Si, in equilibrium with solid TiSi from the Materials Project. It would be 1.13 eV on Si2. At saturation the heat on Si1 is 1.18 eV, with chemical potentials, counted from the elements at 0 K, of −0.85 eV for B and 0.00 eV for Si, in equilibrium with solid TiB₂ from the Materials Project. The higher that is, the less dissolves there. The other elements' sites weren't calculated, and may be cheaper.", "Relaxing moves the nearest atoms: 2 Si by 0.12 Å inwards on average; 6 Ti by 0.05 Å inwards on average. By the cell's stress and the host's bulk modulus, each atom of B would shrink the crystal by 6.9 Å³, or 49% of a mean atom's volume. For the fixed cell's strain, 0.02 eV has been taken off its energy there. No moment was put on the solute."]}, "run_times": {"this_property": ["Choice of a supercell: 3 s on 16 vCPUs (AMD EPYC).", "r²SCAN single point, 7 runs: from 13 s (6 atoms, 1,800 k-points) to 1.8 min (54 atoms, 200 k-points) on 16 vCPUs, summing to 5.8 min.", "r²SCAN relaxation in a fixed cell, 4 runs (54 atoms, 3×3×3 k-mesh): from 22 s (4 steps) to 47 s (5 steps) on 16 vCPUs, summing to 2.0 min.", "Together these used 2.1 vCPU-hours.", "Its runs, timed or not, include those on the perfect crystal, but not any shared ones behind its elements' energies and its competing phases."]}}